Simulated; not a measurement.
{"formula": "TlHoSe2", "space_group": "R-3m", "property": "phonon spectrum", "method": {"name": "harmonic phonons by finite displacements in r²SCAN+rVV10", "program": "Our DFT code for the forces and phonopy 4.13 for the interpolation, with our own scripts for the force constants and sums", "known_error": "In our tests of r²SCAN on insulators without moments, the highest optical frequency at Γ, without any longitudinal shift, was typically 1.3% from the measured one (91 crystals) and the entropy at 298 K 1.2% (62), with nine in ten within about 6 and 4%, but one soft polar mode was 30% too low."}, "notes": ["The force constants are from frozen waves at 8 distinct wavevectors, on a superlattice that is at least 16 Å across.", "The LO–TO splitting is from Born charges and ε∞ found by perturbation theory in our DFT code with r²SCAN.", "The optical frequencies at Γ are without the shift of the longitudinal modes.", "The sums over the modes are given whether or not the crystal survives to each temperature, and leave out anharmonicity and thermal expansion.", "The sums also lack the part of the 4f electrons that are held in the core.", "An instability between the calculated wavevectors could be missed, as could a weak one to a uniform strain.", "The Debye temperature is that of a Debye spectrum with the same mean frequency, and can lie far from the usual one, which rests on the sound waves.", "The dispersion's lines are in the reciprocal axes of the conventional cell, and run from Γ up to the wave that doubles the primitive cell. A point with * is interpolated, which is least sure for the lowest branches, and can make a real mode imaginary. At ζ = 0 the longitudinal modes have their shift for that direction.", "Wavevectors q are in the reciprocal axes of the conventional cell.", "The vibrations are calculated without spin–orbit coupling, which can shift them with such heavy atoms.", "Our tests of these vibrations against measurement had no crystal with a partly filled 4f shell in the core.", "The remaining notes are on the crystal's structure and ground state.", "Ho is calculated as trivalent, with its 4f electrons held in the core, so their moment and levels are left out. Its PAW file is pslibrary's, regenerated with an added f projector that was set by agreement with VASP.", "The gap in r²SCAN+rVV10 is typically 20 to 30% too narrow, by our tests.", "With spin–orbit coupling a gap in r²SCAN+rVV10 is usually too narrow, so it needn't be nearer the real one than the gap without.", "The ground state's values with spin–orbit coupling are our DFT code's without it, plus the changes that VASP finds in r²SCAN, since our DFT code can't add it with our PAW files that hold 4f electrons in the core."], "caution": "The crystal's structure or ground state is in some doubt; see the notes after the results.", "structure": {"cell": {"a": 4.108, "c": 23.094}, "sites": [["Tl", "3a", 0, 0, 0], ["Ho", "3b", 0, 0, 0.5], ["Se", "6c", 0, 0, 0.2349]], "relaxed_in": "r²SCAN+rVV10", "starting_structure": "a calculated one from the Materials Project"}, "values": {"has_imaginary_modes": false, "highest_frequency_cm-1": 201, "optical_frequencies_at_gamma_cm-1": [44, 44, 67, 127, 127, 134, 134, 166, 168], "highest_longitudinal_frequency_at_gamma_cm-1": 201, "frequencies_at_zone_boundary_cm-1": {"q = (0, 0, 3/2)": [33, 33, 36, 36, 62, 70, 130, 130, 131, 131, 171, 199], "q = (0, 1/2, 1)": [36, 36, 45, 68, 71, 113, 131, 132, 138, 146, 150, 168], "q = (1/2, 0, 1/2)": [38, 39, 54, 69, 71, 112, 120, 127, 135, 151, 165, 167]}, "dispersion_cm-1": {"(ζ, 0, 0)": {"ζ = 0": [0, 0, 0, 44, 47, 67, 127, 134, 134, 166, 168, 191], "ζ = 3/8*": [37, 41, 49, 66, 69, 105, 128, 131, 134, 147, 158, 176], "ζ = 3/4": [27, 32, 43, 55, 65, 83, 130, 133, 140, 153, 156, 173], "ζ = 9/8*": [29, 33, 43, 46, 55, 70, 129, 132, 135, 143, 169, 189], "ζ = 3/2": [36, 36, 45, 68, 71, 113, 131, 132, 138, 146, 150, 168]}, "(ζ, ζ, 0)": {"ζ = 0": [0, 0, 0, 44, 47, 67, 127, 134, 134, 166, 168, 191], "ζ = 1/6*": [33, 39, 46, 63, 68, 88, 132, 135, 142, 148, 155, 179], "ζ = 1/4": [37, 40, 47, 65, 85, 107, 133, 136, 140, 147, 151, 166], "ζ = 1/3*": [37, 46, 46, 67, 104, 104, 127, 131, 138, 154, 156, 164], "ζ = 1/2": [36, 36, 45, 68, 71, 113, 131, 132, 138, 146, 150, 168]}, "(0, 0, ζ)": {"ζ = 0": [0, 0, 0, 44, 44, 98, 127, 127, 134, 134, 168, 201], "ζ = 3/8*": [11, 11, 17, 43, 43, 96, 127, 127, 133, 133, 169, 200], "ζ = 3/4*": [20, 20, 34, 42, 42, 89, 128, 128, 133, 133, 170, 200], "ζ = 9/8*": [28, 28, 39, 39, 50, 79, 129, 129, 131, 131, 171, 200], "ζ = 3/2": [33, 33, 36, 36, 62, 70, 130, 130, 131, 131, 171, 199]}}, "density_of_states": {"bin_width_cm-1": 10, "percent_of_modes": [0, 0, 2, 13, 11, 2, 9, 4, 2, 2, 3, 1, 7, 15, 9, 9, 6, 3, 1, 0]}, "mean_frequency_cm-1": 102, "mean_frequency_by_element_cm-1": {"Tl": 44, "Ho": 102, "Se": 132}, "debye_temperature_of_the_mean_frequency_K": 196, "widest_gap_cm-1": 7, "branch_groups": [{"branches": 6, "range_cm-1": [0, 113], "kinetic_energy_percent": {"Tl": 50, "Ho": 31, "Se": 19}}, {"branches": 6, "range_cm-1": [120, 201], "kinetic_energy_percent": {"Se": 81, "Ho": 19}}], "zero_point_energy_meV_per_atom": 19.0, "vibrational_free_energy_meV_per_atom": {"50 K": 17, "100 K": 9, "200 K": -22, "298 K": -65, "600 K": -240, "1000 K": -532}, "vibrational_entropy_J_per_K_mol_atoms": {"50 K": 9.6, "100 K": 21.4, "200 K": 36.9, "298 K": 46.5, "600 K": 63.7, "1000 K": 76.4}, "isochoric_heat_capacity_J_per_K_mol_atoms": {"50 K": 13.3, "100 K": 20.4, "200 K": 23.6, "298 K": 24.3, "600 K": 24.8, "1000 K": 24.9}, "isochoric_specific_heat_at_298_K_J_per_g_K": 0.185, "mean_on_site_force_constant_N_per_m": {"Tl": 26, "Ho": 118, "Se": 86}, "rms_displacement_along_one_axis_at_298_K_Å": {"Tl": 0.148, "Ho": 0.093, "Se": 0.096}, "rms_displacement_along_one_axis_at_0_K_Å": {"Tl": 0.045, "Ho": 0.035, "Se": 0.043}, "rms_displacement_by_axis_at_298_K_Å": {"Tl": {"c": 0.149, "perpendicular to c": 0.147}, "Ho": {"c": 0.103, "perpendicular to c": 0.088}, "Se": {"c": 0.098, "perpendicular to c": 0.095}}}, "ground_state": {"method": "r²SCAN+rVV10", "program": "our DFT code", "energy_above_hull_meV_per_atom": 0, "magnetic_order_without_4f_moments": "none"}, "notes_on_the_results": {"notes": ["The zone's boundary is listed only where a wave doubles the cell. The softest mode there has 99% of its kinetic energy on Tl, and moves the atoms mostly perpendicular to c. Tl moves furthest.", "The remaining notes are on the crystal's structure and ground state.", "The ground state's band edges weren't searched for again with spin–orbit coupling, so its gap with that may be too wide."]}, "run_times": {"this_property": ["Our DFT code, r²SCAN+rVV10 single point, 7 runs (4 atoms, 256 k-points): 9 to 26 s each on 4 vCPUs (AMD EPYC), summing to 2.1 min.", "Our DFT code, r²SCAN+rVV10 single point, 27 runs: from 12 s (8 atoms, 128 k-points) to 42 s (16 atoms, 64 k-points) on 16 vCPUs (AMD EPYC), summing to 10 min.", "Our DFT code, r²SCAN DFPT permittivity and Born charges with their ground state (4 atoms, 196 k-points, 256-point k-mesh for the field's response in a reduced basis, 2,376-point k-mesh for the sum of the electric susceptibility): 2.7 min on 4 vCPUs (AMD EPYC).", "phonopy, phonon spectrum and thermal properties from given force constants (4 atoms): 2 s on 4 vCPUs (Intel Xeon).", "phonopy, phonon density of states from given force constants (4 atoms): 2 s on 4 vCPUs (Intel Xeon).", "phonopy, phonon dispersion from given force constants (4 atoms): 2 s on 4 vCPUs (Intel Xeon).", "Together these used 3.1 vCPU-hours."]}}